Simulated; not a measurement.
{"formula": "YSc5Pd4", "space_group": "P4/mmm", "property": "orbital make-up of the electronic states", "method": {"name": "r²SCAN, with Löwdin's projections of the states", "program": "our DFT code", "known_error": "In our tests on 61 crystals, our DFT code and VASP agreed within 0.05 eV on a centre and 1 point on a share nine times in ten, but another choice of orbitals often changes a share by 10 to 60% of itself, and typically moves a centre by 0.1 eV, or by 0.3 for an early metal's d and 0.7 for a metal's p."}, "notes": ["Our DFT code projects the states on free atoms' orbitals, made orthogonal by Löwdin's method, and our own script averages over energy, so counts and shares are approximate.", "A shell's centre is the mean energy of the middle 80% of its filled states, over all its element's atoms, and its marks are the means around their 10% and 90% points. Its count includes its share of the bonds, so a formally empty shell has one too.", "Energies are from the Fermi level, and states are counted down to −12 eV, or −17 for Y 4d and Sc 3d. A shell may have gaps between its marks, so its centre is a mean and needn't be a level. Weight in a distant band can pull a mark far out, and the centre too.", "Densities of states are of both spins, and are converged to about 5%, except beside narrow peaks and in dips. Those at the Fermi level are averaged over about 0.1 eV, so beside a steep edge they take in its tail.", "The rest of the states lies in shells that aren't named, such as most elements' outer s, or in no orbital, as between the atoms. Most metals' empty p shells aren't projected on, so their neighbours' counts and shares take in part of that weight.", "The d shells of Y and Sc are wide enough to take in part of the neighbours' states, so their weight in the filled states and at the Fermi level can be too high."], "caution": "The crystal's structure or ground state is in some doubt; see the notes after the results.", "structure": {"cell": {"a": 3.314, "c": 18.256}, "sites": [["Y", "1a", 0, 0, 0], ["Sc", "1d", 0.5, 0.5, 0.5], ["Sc", "2h", 0.5, 0.5, 0.1427], ["Sc", "2h", 0.5, 0.5, 0.3204], ["Pd", "2g", 0, 0, 0.2307], ["Pd", "2g", 0, 0, 0.4099]], "relaxed_in": "r²SCAN", "starting_structure": "a calculated one from the Alexandria database"}, "values": {"filled_shells": {"Y 4d": {"electrons_per_atom": 2.3, "centre_eV": -0.93, "lower_mark_eV": -2.2, "upper_mark_eV": -0.2}, "Sc 3d": {"electrons_per_atom": 1.7, "centre_eV": -2.09, "lower_mark_eV": -4.4, "upper_mark_eV": -0.2}, "Pd 4d": {"electrons_per_atom": 9.3, "centre_eV": -3.68, "lower_mark_eV": -4.5, "upper_mark_eV": -2.6}}, "states_at_the_fermi_level_per_eV_per_atom": 0.78, "mean_states_per_eV_per_atom_in_ranges_from_the_fermi_level": {"−1.5 to 0 eV": 0.63, "−0.3 to 0 eV": 0.81, "0 to 0.3 eV": 0.84, "0 to 1.5 eV": 1.22}, "shares_at_the_fermi_level_percent": {"Sc 3d": 51, "Y 4d": 17, "Pd 4d": 9, "the rest": 22}, "states_at_the_fermi_level_per_eV_per_atom_of_its_element": {"Y 4d": 1.31, "Sc 3d": 0.8, "Pd 4d": 0.18}}, "ground_state": {"method": "r²SCAN", "program": "our DFT code", "energy_above_hull_meV_per_atom": 65, "magnetic_order": "antiferromagnetic"}, "notes_on_the_results": {"notes": ["Within 1.5 eV of the Fermi level the density of states, per eV and atom and averaged over about 0.1 eV, is highest (1.92) at +1.10 eV. Within 1.5 eV of the Fermi level it is lowest (0.45) at the lower end of that range.", "The remaining notes are on the crystal's structure and ground state.", "DFT often gives a metal weak moments that the real one lacks, so this one's may not be real.", "In its magnetic order, a distortion strains the crystal by up to 0.2%, which is averaged out in the structure that is given."]}, "run_times": {"this_property": ["Our DFT code, r²SCAN single point with density of states, 2 runs (40 atoms, 108 k-points, 484-point k-mesh for the density of states, spin-polarised): 12 to 14 min each on 16 vCPUs (AMD EPYC)."]}}